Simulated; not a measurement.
{"material": "LaPb₃ on Ge(110)", "family": "metallic compounds on silicon and germanium", "design": {"semiconductor": "Ge", "face": "(110)", "contact": "LaPb3"}, "name": "LaPb₃ on Ge(110)", "semiconductor": "Ge", "semiconductor_face": "(110)", "contact": "LaPb3", "contact_structure": "relaxed from COD 1538830", "contact_space_group": "Pm-3m", "spin": "none, so any magnetic order is left out", "terminating_element": null, "segregated_element": null, "method": "Periodic cells of alternating semiconductor and contact, each with two interfaces and its own orientation of the contact, which takes the strain. The learned potential PET-MAD chose each cell's endings and arrangement. Our DFT code then relaxed all but the semiconductor's middle in r²SCAN (PAW, 480 eV). A barrier joins r²SCAN's Fermi level to the bulk's HSE06 band edges through the electrostatic potential in that middle, with spin–orbit coupling in the valence edge. It and the interface energy are means of the cell's two interfaces. The interface energy is against the bulk semiconductor and the strained contact, whose strain energy is the learned potential's, at the chemical potentials given, which are in the middle of any range that is left free, and against the pure element for any added atoms. That with no reservoir has each cell at the potentials that favour it least, of those that the two crystals allow. A relaxation has settled once its forces are under 0.12 eV/Å and the next step promises under 0.03 eV, or once they are under 0.35 eV/Å and two steps have gained under 0.03 eV.", "check_against_measurements": {"summary": "This method failed its comparison with measurements on such contacts. Against published barriers of 12 compound contacts on Si and Ge, half of them sputtered nitrides and most with one reading, it was 0.30 eV off (root mean square). The difference between two contacts was 0.36 eV off, which is worse than the 0.26 eV of predicting none, and had the right sign in only 7 of 18 pairs that differ by 0.2 eV or more. Three of the nitrides, including the worst miss, had an amorphous layer at the interface, which the calculation lacks, but it fails without them too. SiGe and interface energies are unchecked. So these values are this method's, and aren't known to be a real contact's.", "properties": {}}, "known_limit": "In the comparison with measurements, six of the seven contacts on Ge whose electron barriers were calculated under 0.35 eV measure 0.49 to 0.60 eV. So a low calculated electron barrier on Ge, or a high one for holes, is probably not a real contact's.", "notes": ["with one cell, the barrier is that of the arrangement found, and another search could give a different one", "every interface is clean and at 0 K; the search lets the outer 3 to 4 Å of each crystal mix, which for a reactive metal can take up most or all of the contact, as that may be only 11 Å thick", "the search is short and can miss the lowest arrangement, and the barriers have no image lowering or band bending", "the k-mesh is shifted to leave out the zone's centre, so states at a band's very edge aren't sampled; a negative barrier means that the Fermi level lies in the band, and its size is rough", "VASP supplied the band edges' small steps from the k-mesh to the true extrema, and the spin–orbit shift"], "caution": "Some of these results are doubtful; see the notes after them.", "electron_barrier_eV": 0.62, "hole_barrier_eV": 0.03, "hse06_band_gap_eV": 0.65, "interface_energy_J_per_m2": 0.35, "interface_energy_with_no_reservoir_J_per_m2": 0.83, "values_are": "means over the cells", "cells_without_a_result": 0, "barrier_standard_error_eV": 0.14, "barrier_standard_error_is": "from the 0.14 eV by which such a contact's cells usually scatter", "chemical_potentials_against_the_elements_eV": {"Ge": 0.0, "La": -1.1, "Pb": -0.37}, "cells": [{"contact_face": "(110)", "contact_strains_percent": [-0.7, -0.7], "area_angstrom2": 68.3, "formula": "Ge75La12Pb25", "electron_barrier_eV": 0.62, "hole_barrier_eV": 0.03, "interface_energy_J_per_m2": 0.35, "rough_electron_barriers_at_the_semiconductors_upper_and_lower_faces_from_the_field_in_its_middle_eV": [0.55, 0.7], "k_mesh": [4, 4, 1], "largest_force_eV_per_angstrom": 0.103, "relaxation_settled": true, "thickest_mixed_layer_angstrom": 1.0, "contact_atoms": 37, "contact_atoms_over_3.6_angstrom_from_the_semiconductors": 26, "structure_from_the_learned_potential": {"lattice_angstrom": [[4.013, 5.676, 0.0], [-8.027, 5.676, 0.0], [-0.996, 1.42, 42.113]], "species": ["Pb", "Pb", "Pb", "Pb", "La", "La", "Pb", "La", "Ge", "Ge", "Ge", "Ge", "Ge", "Ge", "Ge", "Ge", "Ge", "Ge", "Ge", "Ge", "Ge", "Ge", "Ge", "Ge", "Ge", "Ge", "Ge", "Ge", "Ge", "Ge", "Ge", "Ge", "Ge", "Ge", "Ge", "Ge", "Ge", "Ge", "Ge", "Ge", "Ge", "Ge", "Ge", "Ge", "Ge", "Ge", "Ge", "Ge", "Ge", "Ge", "Ge", "Ge", "Ge", "Ge", "Ge", "Ge", "Ge", "Ge", "Ge", "Ge", "Ge", "Ge", "Ge", "Ge", "Ge", "Ge", "Ge", "Ge", "Ge", "Ge", "Ge", "Ge", "Ge", "Ge", "Ge", "Ge", "Ge", "Ge", "Ge", "Ge", "La", "Ge", "Ge", "Ge", "Pb", "La", "Pb", "La", "Pb", "Pb", "Pb", "Pb", "La", "La", "Pb", "Pb", "Pb", "Pb", "Pb", "Pb", "La", "La", "Pb", "Pb", "Pb", "Pb", "Pb", "Pb", "La", "La", "Pb", "Pb"], "cartesian_positions_angstrom": [[3.026, 5.976, -16.335], [-0.723, 8.997, -16.3], [1.138, 3.419, -16.207], [-2.684, 5.994, -16.23], [-3.787, 8.852, -14.679], [0.136, 6.452, -14.409], [-5.012, 5.698, -14.143], [0.177, 1.589, -13.625], [-2.154, 2.77, -12.237], [-2.014, 8.284, -12.194], [-0.05, 4.33, -12.175], [-5.825, 8.636, -12.044], [-3.837, 10.116, -12.027], [-4.135, 4.18, -12.025], [1.962, 7.122, -10.118], [-0.019, 5.621, -10.073], [-2.018, 7.062, -10.066], [-5.964, 7.166, -10.048], [-4.024, 5.649, -10.035], [0.033, 0.098, -10.004], [-2.013, 2.819, -8.053], [-2.009, 8.491, -8.051], [-0.004, 4.252, -8.033], [2.024, 2.862, -8.018], [-3.994, 9.959, -8.034], [-4.019, 4.246, -8.025], [-2.007, 7.095, -6.02], [-6.02, 7.095, -6.02], [2.007, 7.095, -6.02], [-4.013, 5.676, -6.02], [-8.027, 5.676, -6.02], [0.0, 5.676, -6.02], [-4.013, 4.257, -4.013], [-4.013, 9.932, -4.013], [0.0, 4.257, -4.013], [-2.007, 8.514, -4.013], [-6.02, 8.514, -4.013], [-2.007, 2.838, -4.013], [-2.007, 7.095, -2.007], [-6.02, 7.095, -2.007], [2.007, 7.095, -2.007], [-4.013, 5.676, -2.007], [-8.027, 5.676, -2.007], [0.0, 5.676, -2.007], [-4.013, 4.257, 0.0], [-4.013, 9.932, 0.0], [0.0, 4.257, 0.0], [-2.007, 8.514, 0.0], [-6.02, 8.514, 0.0], [-2.007, 2.838, 0.0], [-2.007, 7.095, 2.007], [-6.02, 7.095, 2.007], [2.007, 7.095, 2.007], [-4.013, 5.676, 2.007], [-8.027, 5.676, 2.007], [0.0, 5.676, 2.007], [-4.013, 4.257, 4.013], [-4.013, 9.932, 4.013], [0.0, 4.257, 4.013], [-2.007, 8.514, 4.013], [-6.02, 8.514, 4.013], [-2.007, 2.838, 4.013], [-2.007, 7.095, 6.02], [-6.02, 7.095, 6.02], [2.007, 7.095, 6.02], [-4.013, 5.676, 6.02], [-8.027, 5.676, 6.02], [0.0, 5.676, 6.02], [-5.99, 8.53, 7.966], [0.008, 4.242, 8.011], [-2.027, 2.862, 8.016], [-4.027, 4.257, 8.031], [-3.998, 9.972, 8.086], [-2.001, 8.469, 8.109], [-6.017, 7.052, 9.896], [-0.016, 5.623, 10.037], [-3.945, 5.616, 10.081], [-2.132, 1.543, 10.086], [3.802, 5.761, 10.12], [-1.982, 7.084, 10.232], [-2.256, 9.863, 11.438], [-5.496, 8.631, 11.636], [0.317, 4.199, 12.057], [-1.549, 2.462, 12.355], [-3.164, 4.807, 12.886], [-0.441, 7.04, 13.303], [-6.722, 7.171, 13.726], [2.91, 4.819, 13.854], [-5.629, 4.409, 14.968], [-3.623, 7.46, 15.084], [0.054, 4.545, 15.521], [-1.875, 1.924, 15.523], [1.293, 1.707, 17.081], [-2.931, 4.69, 17.154], [3.271, 4.57, 17.175], [-0.838, 7.462, 17.054], [-3.81, 7.479, 18.862], [0.215, 4.614, 18.856], [-5.832, 4.624, 18.917], [-1.778, 1.795, 18.874], [3.191, 4.616, 20.647], [-0.81, 7.449, 20.62], [1.222, 1.771, 20.657], [-2.784, 4.6, 20.635], [-5.81, 4.686, 22.371], [-1.785, 1.784, 22.404], [-3.854, 7.438, 22.39], [0.216, 4.621, 22.467], [1.148, 1.834, 24.312], [-2.786, 4.622, 24.154], [3.272, 4.556, 24.098], [-0.778, 7.472, 24.089]]}, "structure_relaxed_in_r2scan": {"lattice_angstrom": [[4.013, 5.676, 0.0], [-8.027, 5.676, 0.0], [-0.965, 1.498, 42.281]], "species": ["Pb", "Pb", "Pb", "Pb", "La", "La", "Pb", "La", "Ge", "Ge", "Ge", "Ge", "Ge", "Ge", "Ge", "Ge", "Ge", "Ge", "Ge", "Ge", "Ge", "Ge", "Ge", "Ge", "Ge", "Ge", "Ge", "Ge", "Ge", "Ge", "Ge", "Ge", "Ge", "Ge", "Ge", "Ge", "Ge", "Ge", "Ge", "Ge", "Ge", "Ge", "Ge", "Ge", "Ge", "Ge", "Ge", "Ge", "Ge", "Ge", "Ge", "Ge", "Ge", "Ge", "Ge", "Ge", "Ge", "Ge", "Ge", "Ge", "Ge", "Ge", "Ge", "Ge", "Ge", "Ge", "Ge", "Ge", "Ge", "Ge", "Ge", "Ge", "Ge", "Ge", "Ge", "Ge", "Ge", "Ge", "Ge", "Ge", "La", "Ge", "Ge", "Ge", "Pb", "La", "Pb", "La", "Pb", "Pb", "Pb", "Pb", "La", "La", "Pb", "Pb", "Pb", "Pb", "Pb", "Pb", "La", "La", "Pb", "Pb", "Pb", "Pb", "Pb", "Pb", "La", "La", "Pb", "Pb"], "cartesian_positions_angstrom": [[2.927, 5.923, -16.336], [-0.816, 8.835, -16.423], [1.068, 3.299, -16.331], [-2.664, 5.873, -16.271], [-3.911, 8.761, -14.65], [0.035, 6.904, -13.915], [-5.08, 5.513, -14.292], [0.21, 1.476, -13.606], [-2.013, 2.85, -12.134], [-2.064, 8.339, -12.114], [0.033, 4.369, -12.174], [-5.852, 8.642, -12.041], [-3.87, 10.119, -12.013], [-4.088, 4.19, -12.047], [1.981, 7.134, -10.064], [0.005, 5.632, -10.045], [-2.012, 7.048, -10.03], [-5.969, 7.167, -10.05], [-4.027, 5.648, -10.031], [0.029, 0.085, -9.974], [-2.006, 2.837, -8.026], [-2.014, 8.491, -8.034], [0.006, 4.252, -8.02], [2.025, 2.856, -8.012], [-3.997, 9.945, -8.014], [-4.025, 4.239, -8.022], [-2.007, 7.095, -6.02], [-6.02, 7.095, -6.02], [2.007, 7.095, -6.02], [-4.013, 5.676, -6.02], [-8.027, 5.676, -6.02], [0.0, 5.676, -6.02], [-4.013, 4.257, -4.013], [-4.013, 9.932, -4.013], [0.0, 4.257, -4.013], [-2.007, 8.514, -4.013], [-6.02, 8.514, -4.013], [-2.007, 2.838, -4.013], [-2.007, 7.095, -2.007], [-6.02, 7.095, -2.007], [2.007, 7.095, -2.007], [-4.013, 5.676, -2.007], [-8.027, 5.676, -2.007], [0.0, 5.676, -2.007], [-4.013, 4.257, 0.0], [-4.013, 9.932, 0.0], [0.0, 4.257, 0.0], [-2.007, 8.514, 0.0], [-6.02, 8.514, 0.0], [-2.007, 2.838, 0.0], [-2.007, 7.095, 2.007], [-6.02, 7.095, 2.007], [2.007, 7.095, 2.007], [-4.013, 5.676, 2.007], [-8.027, 5.676, 2.007], [0.0, 5.676, 2.007], [-4.013, 4.257, 4.013], [-4.013, 9.932, 4.013], [0.0, 4.257, 4.013], [-2.007, 8.514, 4.013], [-6.02, 8.514, 4.013], [-2.007, 2.838, 4.013], [-2.007, 7.095, 6.02], [-6.02, 7.095, 6.02], [2.007, 7.095, 6.02], [-4.013, 5.676, 6.02], [-8.027, 5.676, 6.02], [0.0, 5.676, 6.02], [-5.988, 8.523, 7.971], [0.019, 4.242, 7.996], [-2.018, 2.874, 7.993], [-4.015, 4.264, 8.026], [-3.996, 9.973, 8.087], [-1.991, 8.475, 8.093], [-6.029, 7.042, 9.891], [0.022, 5.633, 10.01], [-3.92, 5.641, 10.069], [-2.103, 1.573, 10.057], [3.792, 5.744, 10.143], [-1.958, 7.086, 10.219], [-2.216, 9.87, 11.388], [-5.425, 8.581, 11.642], [0.386, 4.205, 12.035], [-1.505, 2.46, 12.354], [-3.115, 4.816, 12.871], [-0.393, 7.035, 13.174], [-6.766, 7.188, 13.713], [2.955, 4.834, 13.793], [-5.599, 4.458, 14.99], [-3.682, 7.431, 15.143], [0.09, 4.572, 15.514], [-1.934, 1.843, 15.572], [1.207, 1.721, 17.126], [-2.894, 4.606, 17.181], [3.25, 4.543, 17.167], [-0.876, 7.416, 17.091], [-3.843, 7.438, 18.88], [0.186, 4.599, 18.875], [-5.841, 4.602, 18.95], [-1.822, 1.777, 18.923], [3.151, 4.601, 20.684], [-0.851, 7.398, 20.661], [1.218, 1.728, 20.685], [-2.846, 4.582, 20.678], [-5.851, 4.63, 22.389], [-1.847, 1.772, 22.428], [-3.871, 7.436, 22.454], [0.15, 4.608, 22.487], [1.097, 1.786, 24.289], [-2.838, 4.576, 24.176], [3.182, 4.559, 24.24], [-0.772, 7.398, 24.166]]}}], "notes_on_the_results": {"notes": ["at hole barriers under 0.02 eV the Fermi level is inside r²SCAN's own valence band, whose holes may hold the barrier up", "the search could add or remove atoms at the chemical potentials given, as if from a reservoir, and the interface energy includes what that gained; had the two crystals been their only source, with pure elements left over, the same cells would give 0.83 J/m², or less if those elements reacted in turn"]}, "run_times": ["structure search with the learned potential PET-MAD (112 atoms): 562 s on 16 vCPUs (AMD EPYC).", "r²SCAN relaxation in our DFT code (112 atoms): 199 s on 16 vCPUs (AMD EPYC).", "r²SCAN single point in our DFT code (112 atoms): 1,598 s on 16 vCPUs (Intel Xeon)."]}